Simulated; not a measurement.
{"step": "Ta(NH2)(Cp)* → TaCp(NH)* + H*", "abbreviations": {"Cp": "cyclopentadienyl, C5H5"}, "face": "ε-TaN(10-11)", "about": "Part of a network of reactions for the thermal atomic layer deposition of TaN on itself. The slab was cut from the crystal at rev-vdW-DF2's lattice (a = 5.210, c = 2.913 Å), and is 9.2 Å thick, with its lowest 58% of atoms held and N outermost. In rev-vdW-DF2 it had the lowest surface energy of 12 endings with the film's own formula, of 4 low-index faces that aren't polar, each in its smallest cell. In rev-vdW-DF2's tests of this slab with Cl, CO and an adatom, a finer k-mesh than the energies' moved an energy of adsorption by up to 0.02 eV (0.7%), a wider cell (where the site was the same) by 0.006 eV (0.3%), and more held layers by 0.03 eV (1.1%), where the percentages are of those energies' mean size. Vibrations are taken on a rigid slab, so by the reduced mass the stretch of a bond to one of its N, other than H's, can be a quarter or more too low. The film is taken to be this form of the crystal, though it may grow in another, or be amorphous.", "method": "Plane-wave PAW DFT in our DFT code. rev-vdW-DF2 made the structures and vibrations, from starts that learned potentials proposed, and r²SCAN+rVV10, optB88-vdW and RPBE are single points on those structures. optB88-vdW is close kin to rev-vdW-DF2, so their agreement shows little, and RPBE has no dispersion, so it binds large fragments too weakly. A star marks what is adsorbed. Each fragment is alone in its cell on a clean face, where a film that grows is crowded and rough. Energies are electronic, with no zero-point energy unless they say so. The slab is Ta48N48, with its lowest 56 atoms held, in a cell of 1.12 nm² by 27.5 Å, with a dipole correction. Its k-mesh is 2×2 shifted for structures and 3×3 shifted for energies, which are extrapolated from a Gaussian smearing of 0.2 eV. Each energy had a search for lower electronic states. rev-vdW-DF2's also tested for a magnet, and the other methods have spin only where it found one. Wavenumbers are with the slab held still, so by the reduced mass the stretch of a bond to one of its atoms is too low, by up to about half where that atom is much the lighter. Reactants and products are each at their lowest found, and apart, from runs that aren't among those timed here. Atoms count as bonded within 1.22 times the sum of their covalent radii plus 0.1 Å, and hollows of different stacking aren't told apart.", "search": "The learned potential PET-MAD began 18 scans and 40 guesses with the bonds half made, and refined the lowest, which it also tried at 24 other places. Another learned potential climbed from 32 copies of the lowest tops. DFT tried 3 of the lowest paths, and a lower one may exist. Moves between sites and conformers are taken to be faster than the step. One calculator jumped between all these structures, which is the likely cause of any warning on its trajectory's energy.", "known_errors": ["Against 15 barriers of small molecules on Ru, Rh, Ir and NiAl, derived from measurements (three are those of functionals that match molecular beams, one of them RPBE), the mean absolute error was 0.41 eV (46% of the mean size) in rev-vdW-DF2, 0.50 (55%) in r²SCAN+rVV10, 0.35 (39%) in optB88-vdW and 0.16 (18%) in RPBE. On average rev-vdW-DF2 put the 7 from the gas 0.56 eV (77%) too low, the 5 splittings on the surface 0.29 eV (31%) too low and the 3 recombinations 0.28 eV (22%) too high. In rev-vdW-DF2, 29 differences between them of over 0.2 eV (0.87 on average) were 58% off, and 86% had the right sign. So rev-vdW-DF2 missed our pass mark (0.2 eV and 25%, with differences under 50% off and 85% right in sign). RPBE met it. Trends between faces are barely tested. No measured case had a halogen, a precursor or a large ligand, or was on Mo or a silicide.", "In all 26 whole reactions that were checked against tabulated enthalpies (of metal halides, carbonyls and RuO₄), all four methods put the way from the gaseous precursor to the film too far uphill, by a mean 1.6 to 1.9 eV a molecule (47% to 57% of the mean size). Their spread doesn't show this error, and how it's shared among the steps is unknown.", "A random 162 steps were searched again on PET-MAD alone, about three times as hard and from another seed. In rev-vdW-DF2 its top was over 0.1 eV lower (about 14% of a typical barrier) in 24, and that much higher in 11. Only 10 of the lower ones were converged saddles that lead to the products, and those were at most 0.5 eV lower.", "As a test of the program alone, VASP made r²SCAN+rVV10 single points on the same structures for 1099 steps of smaller fragments without spin. Its barriers differed from our DFT code's by a mean 0.004 eV (0.6% of their mean size), and by at most 0.03."], "outcome": "The top is a saddle that was converged on DFT's forces, with a negative curvature along its mode. DFT relaxations from its two sides gave the structures before and after it. Those could stop at 0.05 eV/Å, so either may be a shelf and no true minimum.", "top_above_the_reactants_eV": {"rev-vdW-DF2": 0.45, "r²SCAN+rVV10": 0.5, "optB88-vdW": 0.47, "RPBE": 0.47, "range": "0.05 eV, 11% of their mean size (0.05 eV without RPBE)"}, "reaction_energy_eV": {"rev-vdW-DF2": -1.08, "r²SCAN+rVV10": -1.1, "optB88-vdW": -1.1, "RPBE": -1.04, "range": "0.06 eV, 6% of their mean size (0.02 eV without RPBE)", "signs": "agree"}, "rates": {"about": "By transition-state theory, at kT/h over the highest in free energy of the top and the two sides, with no tunnelling, diffusion or count of equivalent paths. Where two fragments meet, a constant is per site, and is to be multiplied by both coverages. The adsorbate's atoms vibrate harmonically on a rigid slab, with imaginary modes and those under 50 cm⁻¹ raised to that, which understates the entropy of what is loosely bound.", "°C": [200, 300, 400], "forward": {"rev-vdW-DF2_zero_point_change_to_the_top_eV": -0.14, "rev-vdW-DF2_prefactor_over_the_top_at_300_°C_per_s": "6.5e+12", "log10_rate_constant_per_s": {"rev-vdW-DF2": [9.5, 10.1, 10.5], "r²SCAN+rVV10": [8.9, 9.6, 10.1], "optB88-vdW": [9.3, 9.9, 10.4], "RPBE": [9.3, 9.9, 10.4], "range": [0.6, 0.5, 0.4], "range_without_RPBE": [0.6, 0.5, 0.4]}}, "backward": {"rev-vdW-DF2_zero_point_change_to_the_top_eV": -0.03, "rev-vdW-DF2_prefactor_over_the_top_at_300_°C_per_s": "1.0e+13", "log10_rate_constant_per_s": {"rev-vdW-DF2": [-3.0, -0.1, 1.8], "r²SCAN+rVV10": [-3.8, -0.8, 1.3], "optB88-vdW": [-3.4, -0.5, 1.5], "RPBE": [-2.8, 0.0, 2.0], "range": [1.0, 0.8, 0.7], "range_without_RPBE": [0.8, 0.7, 0.5]}}}, "in_rev-vdW-DF2": {"apart": {"Ta(NH2)(Cp)*": "Ta to 2 N and 4 Ta; C to 1 Ta; N to 2 Ta", "TaCp(NH)*": "Ta to 2 N and 4 Ta; C to 1 Ta; N to 2 Ta", "H*": "H to 2 Ta"}, "along_the_path": {"before": {"eV_against_the_top_on_the_structures_mesh": -0.47, "parting_N12–H14_Å": 1.04, "bonded": "Ta to 2 N and 4 Ta; C to 1 Ta; N to 2 Ta"}, "top": {"eV_against_the_top_on_the_structures_mesh": 0.0, "parting_N12–H14_Å": 1.38, "bonded": "Ta to 2 N and 4 Ta; N to 2 Ta"}, "after": {"eV_against_the_top_on_the_structures_mesh": -1.27, "parting_N12–H14_Å": 2.57, "bonded": "Ta to 2 N and 4 Ta; N to 2 Ta; H to 1 Ta"}}, "at_the_top": {"bonds_to_the_slab_Å": {"Ta1–N(s)": [2.12, 2.13], "Ta1–Ta(s)": [2.83, 2.9, 3.13, 3.37], "N12–Ta(s)": [2.16, 2.19]}, "own_bonds_Å": {"Ta1–C2": 2.35, "Ta1–C4": 2.42, "C2–C4": 1.42, "Ta1–C6": 2.42, "C4–C6": 1.43, "Ta1–C8": 2.4, "C6–C8": 1.42, "Ta1–C10": 2.31, "C2–C10": 1.45, "C8–C10": 1.44, "Ta1–N12": 2.44, "Ta1–H14": 1.95}, "bader_charge_e": -0.13, "bader_charges_e": {"Ta1": 1.45, "C2": -0.17, "C4": -0.15, "C6": -0.15, "C8": -0.14, "C10": -0.26, "N12": -1.31}, "work_function_eV": {"clean": 4.28, "with_it": 3.65}, "d_band_centre_of_the_bonded_atoms_when_clean_eV": 0.92, "largest_move_of_a_slab_atom_Å": 0.15, "wavenumbers_cm-1": "1299i 56 62 79 125 133 155 300 325 330 345 451 481 583 593 608 758 764 781 802 804 824 861 879 951 983 1030 1046 1069 1086 1222 1304 1353 1394 1397 1419 2993 3128 3139 3149 3158 3327", "structure_Å": "Ta1 0.00 0.00 1.05; C2 1.16 -1.42 2.53; H3 1.46 -2.43 2.25; C4 0.00 -1.04 3.24; H5 -0.81 -1.70 3.55; C6 0.04 0.37 3.44; H7 -0.72 0.97 3.93; C8 1.26 0.87 2.90; H9 1.59 1.90 2.89; C10 1.95 -0.23 2.27; H11 3.01 -0.24 1.96; N12 -2.07 1.21 0.64; H13 -2.64 0.76 1.36; H14 -0.87 1.74 1.05; Ta(s) -1.75 0.16 -1.26; Ta(s) 0.25 2.77 -0.84; Ta(s) 0.25 -2.46 -0.87; N(s) 0.27 0.74 -0.93; Ta(s) 2.38 0.12 -0.48; N(s) -1.26 -1.45 0.15; Ta(s) -2.96 2.82 -0.50"}}, "run_times": ["a search for a fragment's poses with the learned potential PET-MAD (110 atoms): 842 s on 16 vCPUs (AMD EPYC).", "a search for a step's saddles with the learned potential PET-MAD (110 atoms): 733 s on 16 vCPUs (AMD EPYC).", "rev-vdW-DF2 search for a saddle and its ends in our DFT code, with the learned potential PET-MAD choosing the steps, 2 runs (110 atoms): 732 to 1,289 s each on 16 vCPUs (AMD EPYC).", "rev-vdW-DF2 relaxation of a slab in our DFT code (96 atoms): 72 s on 16 vCPUs (AMD EPYC).", "rev-vdW-DF2 single point on a slab in our DFT code, with a search for lower electronic states, 3 runs (96 to 110 atoms): 88 to 674 s each on 16 vCPUs (AMD EPYC, Intel Xeon).", "r²SCAN+rVV10 single point on a slab in our DFT code, with a search for lower electronic states, 2 runs (96 to 110 atoms): 280 to 994 s each on 16 vCPUs (AMD EPYC, Intel Xeon).", "optB88-vdW single point on a slab in our DFT code, with a search for lower electronic states, 2 runs (96 to 110 atoms): 93 to 127 s each on 16 vCPUs (AMD EPYC, Intel Xeon).", "RPBE single point on a slab in our DFT code, with a search for lower electronic states, 2 runs (96 to 110 atoms): 103 to 111 s each on 16 vCPUs (AMD EPYC, Intel Xeon).", "searches for saddles and their ends with a learned potential, and not DFT (110 atoms): 20 s on one shared H100.", "rev-vdW-DF2 force constants of an adsorbate by finite differences in our DFT code, 3 runs (110 atoms): 782 to 3,097 s each on 16 vCPUs (AMD EPYC, Intel Xeon)."]}